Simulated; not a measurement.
{"formula": "BaRu3Ge6", "space_group": "Cmcm", "property": "optical response and colour of a metal", "method": {"name": "r²SCAN", "program": "dft", "known_error": "In our tests on 21 metals, its reflectance near 633 nm missed the measured one by 4 percentage points in the median, but by 19 to 28 in copper, TiN and AuAl₂, and in an earlier test by 38 in VN."}, "notes": ["The spectrum is that of independent particles, without local fields or spin–orbit coupling. The free electrons' damping isn't calculated, but taken as 0.1 eV. The transitions between bands are smeared by 0.1 eV, and their lifetimes, which would smooth peaks and dips, are left out.", "A reflectance is a flat surface's at normal incidence, and the colour is that of its mirror reflection in daylight. They and ε are means over polarisations. The film is free-standing and has that mean ε, and the sunlight is AM1.5G. The sphere is far smaller than the wavelength, and a value for a range is a mean over photon energy.", "The lowest plasmon is taken as the first energy at which ε₁ rises through zero with an ε₂ under 2, or under 5 if that zero is sharp. The strongest peak of energy loss can lie far higher. Over 8 eV ε₁ often grazes zero, so the plasmon can be many eV wide, and another zero could have counted. Its energy hasn't been tested against measurement."], "structure": {"cell": {"a": 7.54, "b": 24.705, "c": 4.25}, "sites": [["Ba", "4c", 0, 0.0906, 0.25], ["Ru", "4c", 0, 0.5388, 0.25], ["Ru", "8g", 0.1948, 0.7136, 0.25], ["Ge", "4c", 0, 0.2526, 0.25], ["Ge", "4c", 0, 0.6353, 0.25], ["Ge", "8g", 0.1796, 0.8184, 0.25], ["Ge", "8g", 0.1831, 0.4526, 0.25]], "relaxed_in": "r²SCAN", "starting_structure": "a guess, made by putting other elements into another crystal's structure, and relaxing or resizing it with learned potentials"}, "values": {"unscreened_plasma_energy_of_free_electrons_eV": 2.6, "least_unscreened_plasma_energy_over_polarisations_eV": 0.62, "polarisation_of_plasmon_and_onset": "along c", "lowest_plasmon_eV": 15.67, "interband_onset_eV": null, "reflectance_percent": {"450 nm": 46, "550 nm": 43, "633 nm": 42, "650 nm": 43}, "permittivity_at_633_nm": {"ε1": 11, "ε2": 14}, "interband_ε2": {"0.5 eV": 20, "0.75 eV": 13, "1 eV": 15, "1.25 eV": 12, "1.5 eV": 14, "2 eV": 14, "3 eV": 16, "5 eV": 11}, "colour_CIELAB": {"L*": 72, "a*": 0, "b*": -3, "C*": 3}, "sunlight_absorbed_by_an_opaque_piece_percent": 55, "daylight_through_a_10_nm_film_percent": 29, "width_of_hyperbolic_range_eV": 0.39, "absorption_of_a_small_sphere_in_water_um2_per_um3": {"400 to 700 nm": 10, "700 to 1350 nm": 5.6}, "mean_interband_ε2_from_800_to_2500_nm": 14}, "ground_state": {"method": "r²SCAN", "program": "dft", "energy_above_hull_meV_per_atom": 84, "magnetic_order": "none"}, "notes_on_the_results": {"notes": ["The free electrons' plasma energy is 2.60 eV (2.5 along a, 0.6 along b and 3.7 along c). The plasmon is given for light polarised along c, where the crystal conducts best. That polarisation's ε₁ first rises through zero at 1.12 eV, but with an ε₂ of 12 that is too damped to count as a plasmon. The lowest zero that is sharp, or has little loss, is the plasmon at 15.67 eV.", "Up to 8 eV, the mean ε₂ of the transitions between bands has a local peak of 16 at 2.8 eV. For light polarised along c, the ε₂ of the transitions between bands is already over 1 at 0.3 eV, the lowest energy that is looked at, so no onset is given. A clear window, in which it stays under 1 just above the plasmon, is looked for only where the plasmon lies under 5 eV.", "At 633 nm, depending on the polarisation, it reflects 43% along a, 45% along b and 39% along c, a contrast of 6 points.", "Between 0.5 and 5 eV, a small sphere of it in water absorbs with its most prominent peak at 1.17 eV, where its cross-section for each volume is 6.2 μm² per μm³ and ε is 1.0 + 12i for the polarisation that absorbs most. By 5 eV that cross-section has risen further, to 43. The sphere's plasmon needs ε₁ near −3.5 and a small ε₂.", "From 0.36 eV to 0.75 eV the crystal is hyperbolic: ε₁ is negative for one polarisation and positive for another, and in both larger in size than ε₂. The loss matters least at 0.60 eV, where ε is 2.4 + 21i along a, 23 + 9.6i along b and −38 + 23i along c. Its lower end is set by the positive ε₁, and just beyond it ε is 16 + 16i along b. Its upper end is set by the negative ε₁, and just beyond it ε is −14 + 15i along c."]}, "run_times": {"this_property": ["r²SCAN single point with independent-particle optics (20 atoms, 144 k-points, 298 bands, k·p interpolation between the k-points): 89 s on 16 vCPUs (AMD EPYC)."]}}